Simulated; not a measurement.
{"formula": "Sr2MgBiP", "space_group": "Cmc2_1", "property": "Pockels effect", "method": {"name": "r²SCAN perturbation theory for χ⁽²⁾, the Raman tensors and the Born charges, and r²SCAN+rVV10 finite displacements for the vibrations at Γ, in a clamped cell at 0 K and at low optical frequency", "program": "The DFT code, with our own scripts for combining those by Veithen, Gonze and Ghosez's formula", "known_error": "In our tests on three crystals whose gaps in r²SCAN are under 1.5 eV, CdSe's r was 0.9 times the measured one, GaAs's 1.4 times, and CuCl's had the wrong sign."}, "notes": ["r is in Voigt's notation, with x, y and z along a, b and c. Symmetry gives the entries that aren't listed, and all change sign in the inverted crystal.", "Each largest value is over all polarisations of the light and directions of the field. The field's sense, which isn't given, is the one that makes r positive, and its parts' signs follow that.", "A field E changes the refractive index n by −n³rE/2.", "If spin–orbit coupling, which this response leaves out, makes the real gap narrower than r²SCAN's is without it, the electrons' response is probably larger, and if it closes or inverts the gap these values don't hold.", "The tests that give the known error had no compound of Bi.", "The remaining notes are on the crystal's structure and ground state.", "Without spin–orbit coupling, the gap in r²SCAN+rVV10 of a compound of Pb, Bi or Po can be far wider than the real one, as it is in PbTe and Bi₂Te₃.", "With spin–orbit coupling a gap in r²SCAN+rVV10 is usually too narrow, so it needn't be nearer the real one than the gap without."], "structure": {"cell": {"a": 4.61, "b": 17.966, "c": 7.291}, "sites": [["Sr", "4a", 0, 0.0229, 0], ["Sr", "4a", 0, 0.1892, 0.281], ["Mg", "4a", 0, 0.4083, 0.1446], ["Bi", "4a", 0, 0.1749, 0.7556], ["P", "4a", 0, 0.4453, 0.7905]], "relaxed_in": "r²SCAN+rVV10", "starting_structure": "a calculated one from the Open Quantum Materials Database"}, "values": {"largest_r_pm_per_V": 2.55, "largest_n3r_pm_per_V": 63.9, "largest_n3r_over_the_permittivity_along_the_field_pm_per_V": 3.97, "of_the_largest_r": {"light_polarised": "along b", "field": "along c", "electrons_part_pm_per_V": 0.92, "ions_part_pm_per_V": 1.63, "clamped_permittivity_along_the_field": 16.1, "vibrations_that_give_most": [{"frequency_cm-1": 68, "part_pm_per_V": 0.93, "kinetic_energy": "72% on Bi and 24% on Sr"}, {"frequency_cm-1": 71, "part_pm_per_V": 0.72, "kinetic_energy": "61% on Sr and 37% on Bi"}]}, "r_pm_per_V": {"r23": 2.55, "r42": 1.7, "r51": -1.02, "r33": -0.51, "r13": 0.0}, "electrons_parts_pm_per_V": {"r23": 0.92, "r42": 0.97, "r51": -0.75, "r33": -0.01, "r13": -0.69}, "ions_parts_pm_per_V": {"r23": 1.63, "r42": 0.73, "r51": -0.26, "r33": -0.5, "r13": 0.69}, "refractive_indices_for_light_polarised": {"along a": 2.972, "along b": 2.924, "along c": 2.856}}, "ground_state": {"method": "r²SCAN+rVV10", "program": "dft", "energy_above_hull_meV_per_atom": 68, "magnetic_order": "none"}, "notes_on_the_results": {"notes": ["The electrons' response keeps r²SCAN's own gap, which is about 1.1 eV on its k-mesh, though a mesh can miss the band edges. The cell is clamped, as above its acoustic resonances, so the part that a piezoelectric strain adds is left out.", "The product n³r is largest for about the same light and field as r.", "The ratio of n³r to the clamped permittivity along the field is largest for about the same light and field as r."]}, "run_times": {"this_property": ["r²SCAN DFPT Raman tensors and χ⁽²⁾ with their ground state (10 atoms, 36 k-points, 288-point k-mesh for the density and further k-points of its own for the field's response): 6.5 min on 16 vCPUs (AMD EPYC).", "r²SCAN+rVV10 finite-difference Γ-point phonons with their ground state (10 atoms, 120 k-points): 6.8 min on 16 vCPUs (Intel Xeon).", "r²SCAN DFPT permittivity and Born charges with their ground state (10 atoms, 120 k-points, further k-points of its own for the field's response): 64 s on 16 vCPUs (Intel Xeon).", "Together these used 3.8 vCPU-hours."]}}